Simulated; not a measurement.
{"formula": "Na3NdSc2Te6", "space_group": "C2/m", "property": "point defect", "of": {"defect": "Mg on Sc's site"}, "method": {"name": "HSE06 supercell at one k-point, with the atoms held where r²SCAN+rVV10 left them after a search in PBEsol, and corrected for its size", "program": "VASP 6.6.1, with our DFT code for the band gap and the permittivities, and pydefect 0.10.1 for the correction"}, "notes": ["Charges from +1 to −1 were calculated, in a supercell of 48 atoms whose images lie 11.7 Å apart. There, at one mean-value k-point, away from Γ, VASP relaxed nine defect structures with PBEsol, and then, with r²SCAN+rVV10, the best at each charge that the defect held. A relaxation stops, often at its first step in the second functional, once it is predicted to gain under 4 meV more in the first or 8 meV in the second, and that gain is counted. One that runs out of steps may have up to 50 meV left. The size correction (after Kumagai and Oba) uses a static permittivity of 10.4 to 19.8 by axis.", "Only the nearest neighbours are listed, so longer bonds may be left out.", "A shallow level's depth isn't the hybrid's own, since the model takes its mass and permittivity from the study in r²SCAN.", "The remaining notes are on the crystal's structure and ground state.", "Nd is calculated as trivalent, with its 4f electrons held in the core, so their moment and levels are left out. Its PAW file is pslibrary's, regenerated with an added f projector that was set by agreement with VASP.", "Without spin–orbit coupling, a narrow gap in r²SCAN+rVV10 of a compound of Sb, Te, Hg or Tl can be too wide as well as too narrow.", "With spin–orbit coupling a gap in r²SCAN+rVV10 is usually too narrow, so it needn't be nearer the real one than the gap without.", "The ground state's values with spin–orbit coupling are our DFT code's without it, plus the changes that VASP finds in r²SCAN, since our DFT code can't add it with our PAW files that hold 4f electrons in the core."], "caution": "Some of these results are doubtful; see the notes after them.", "values": {"host_band_gap_eV": 1.52, "stable_charges": [0, -1], "transition_levels": [{"charges": "0/-1", "above_valence_band_eV": 0.02, "below_conduction_band_eV": 1.49, "kind": "shallow acceptor"}]}, "structure": {"cell": {"a": 7.481, "b": 12.965, "c": 7.824, "beta": 108.7}, "sites": [["Na", "2a", 0, 0, 0], ["Na", "4g", 0, 0.3402, 0], ["Nd", "2d", 0, 0.5, 0.5], ["Sc", "4h", 0, 0.1679, 0.5], ["Te", "4i", 0.2237, 0, 0.7283], ["Te", "8j", 0.2468, 0.1761, 0.2702]], "relaxed_in": "r²SCAN+rVV10", "starting_structure": "a calculated one from the Alexandria database"}, "ground_state": {"method": "r²SCAN+rVV10", "program": "our DFT code", "energy_above_hull_meV_per_atom": 12, "magnetic_order_without_4f_moments": "none"}, "notes_on_the_results": {"notes": ["VASP then ran HSE06 on two of the defect's structures and on the perfect cell, with the atoms held. Those are the states that were stable in r²SCAN or might become so, and the hybrid hasn't tested any other charge. The valence-band top is the perfect cell's highest level, moved by r²SCAN's step from its k-point to the true top, and the gap of 1.5 eV is HSE06's by our DFT code. These values leave out spin–orbit coupling, which narrows the ground state's gap by 0.28 eV. The 4f electrons of Nd are held in the core, so any band edge, level or trapping that they would bring is left out.", "As the Fermi level rises through the gap, the defect's charge goes from 0 to −1. (0/−1) is shallow: no deeper state of its hole was found, and a hydrogen-like model with a calculated band mass of 0.44 free-electron masses binds it by roughly 0.024 eV. No positive state was found to be stable in the gap.", "Counting from the valence-band top, the study from r²SCAN+rVV10's energies, in the same gap, has (0/−1) shallow, about 0.024 eV from the valence-band top by a hydrogen-like model.", "At a charge of −1, it has 6 Te at 3.00 to 3.03 Å, where Sc had 6 Te at 2.96 Å.", "In HSE06 some of the charge is in a band at a charge of 0, so that state is left out.", "These further numbers aren't settled. A state at a charge of 0 isn't counted, since some of the charge is in a band. If it is counted, then by HSE06's own states, at 0 and −1, (0/−1) lies 0.10 eV inside the valence band. The energy of so spread a hole depends on the cell. At its one k-point, the perfect crystal's highest filled level lies 0.31 eV below the valence-band top, and the hole gains up to 0.09 eV by exchange with itself.", "The remaining notes are on the crystal's structure and ground state.", "The ground state's band edges weren't searched for again with spin–orbit coupling, so its gap with that may be too wide."], "on_the_method": {"known_error": "Only two deep acceptors' levels were checked, which were 0.06 and 0.13 eV deeper than measured."}}, "run_times": {"this_property": ["Our DFT code, r²SCAN single point, 2 runs (12 atoms): 13 s (3×3×3 k-mesh) and 31 s (108 k-points) on 4 vCPUs (Intel Xeon).", "Our DFT code, r²SCAN single point with band energies (12 atoms, 3×3×3 k-mesh, bands at 69 k-points): 12 s on 16 vCPUs (Intel Xeon).", "Our DFT code, r²SCAN single point with band energies, 3 runs (12 atoms): from 18 s (3×3×3 k-mesh, bands at 15 k-points) to 25 s (3×3×3 k-mesh, bands at 32 k-points) on 4 vCPUs (Intel Xeon), summing to 62 s.", "Our DFT code, HSE06 single point with band energies (12 atoms, 45 k-points, bands at 4 k-points): 3.9 min on 16 vCPUs (Intel Xeon).", "Our DFT code, r²SCAN DFPT Γ-point phonons, permittivity and Born charges with their ground state (12 atoms, 45 k-points, 96-point k-mesh for the field's response in a reduced basis): 13 min on 16 vCPUs (AMD EPYC).", "Our DFT code, r²SCAN DFPT permittivity and Born charges with their ground state (12 atoms, 180 k-points, 640-point k-mesh for the field's response in a reduced basis): 23 min on 16 vCPUs (Intel Xeon).", "pydefect, finite-size charge corrections, 12 runs: 2 to 4 s each on 4 vCPUs, summing to 37 s.", "Its runs, timed or not, include those on the perfect crystal, and the semilocal search for the defect's structures."]}}